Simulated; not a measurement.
{"formula": "BaY2TiN4", "space_group": "Cmcm", "property": "relaxed structure and formation energy", "method": {"name": "r²SCAN", "program": "dft", "known_error": "On compounds other than oxides and halides in our tests, it missed measured formation enthalpies by 0.06 eV per atom and volumes by 1.6% on average. Its competing phases and elements may have used any of our builds. Put on one zero, their energies agreed within 0.13 meV per atom in nine of ten, but about one magnetic run in fifty ended in another state."}, "notes": ["A learned potential took the relaxation's first steps, and DFT finished it. No distortion of lower symmetry was looked for, except any that an order of spins or orbitals brings, so the crystal may be unstable against one.", "The hull is built from a list of measured and predicted phases of these elements, in the same method. Most of those were relaxed by a learned potential and then loosely by DFT, which in a few left the potential's cell as it was.", "In our tests the cohesive energies of 22 transition metals missed by 0.4 eV per atom on average, and a compound carries its elements' errors in proportion.", "A label such as N1 counts that element's sites, in the structure's order.", "The formation energy is relative to bcc Ba, hcp Y (ferromagnetic in r²SCAN, unlike the real metal; the moments lower that metal by about 40 meV per Y atom), ω-Ti (lower in r²SCAN than its usual form) and N₂ molecules.", "Our list of phases has no other structure of this formula, so none was compared.", "The gap in r²SCAN is typically 20 to 30% too narrow, by our tests."], "values": {"formation_energy_eV_per_atom": -1.684, "energy_above_hull_meV_per_atom": 58, "cohesive_energy_eV_per_atom": 5.95, "band_gap_eV": 1.63, "gap_is_direct": false, "least_direct_gap_eV": 1.8, "density_g_per_cm3": 5.45, "volume_Å3_per_atom": 15.95, "magnetic_order": "none", "dimensions_of_bonding": 3, "is_polar": false, "nearest_neighbours_Å": {"Ti–N": 1.87, "Y–N": 2.34, "Ba–N": 2.93}, "neighbours": {"Ba": "8 N (2 at 2.93, 4 at 2.96 and 2 at 3.21 Å) [1 more N at 3.78 Å]", "Y": "6 N at 2.34 to 2.55 Å, 2 Ti at 3.10 Å and 5 Y (1 at 3.31, 2 at 3.50 and 2 at 3.55 Å) [YN₆ octahedron, angles 75 to 104°]", "Ti": "4 N (2 at 1.87 and 2 at 1.99 Å) and 4 Y at 3.10 Å [TiN₄ tetrahedron, angles 105 to 123°]", "N1": "4 Y at 2.41 Å and 2 Ba at 3.21 Å", "N2": "2 Ti at 1.99 Å (123° apart), 2 Y at 2.55 Å and 2 Ba at 2.93 Å", "N3": "1 Ti at 1.87 Å, 3 Y (1 at 2.34 and 2 at 2.51 Å) and 2 Ba at 2.96 Å"}, "shortest_distances_of_other_pairs_Å": {"Ba–Ti": 3.29, "Ba–Ba": 3.5, "Ti–Ti": 3.5, "Ba–Y": 3.88}, "lowest_mixture_of_other_formulas": [{"formula": "YN", "space_group": "Fm-3m", "share_of_atoms": 0.5, "formation_energy_eV_per_atom": -1.959, "structure_is_from": "the Materials Project"}, {"formula": "BaTiN2", "space_group": "P4/nmm", "share_of_atoms": 0.5, "formation_energy_eV_per_atom": -1.525, "structure_is_by_analogy": true}], "energy_above_that_mixture_meV_per_atom": 58}, "structure": {"cell": {"a": 3.503, "b": 12.25, "c": 11.894}, "sites": [["Ba", "4c", 0, 0.0981, 0.25], ["Y", "8f", 0, 0.3701, 0.0388], ["Ti", "4c", 0, 0.8291, 0.25], ["N", "4a", 0, 0, 0], ["N", "4c", 0, 0.4063, 0.25], ["N", "8f", 0, 0.2551, 0.6187]], "relaxed_in": "r²SCAN", "before_relaxation": {"source": "a calculated one from the Alexandria database", "space_group": "Cmcm", "cell": {"a": 3.529, "b": 12.321, "c": 11.961}, "sites": [["Ba", "4c", 0, 0.0979, 0.25], ["Y", "8f", 0, 0.3701, 0.0391], ["Ti", "4c", 0, 0.8289, 0.25], ["N", "4a", 0, 0, 0], ["N", "4c", 0, 0.406, 0.25], ["N", "8f", 0, 0.2554, 0.6184]]}}, "notes_on_the_results": {"notes": ["Through its 8 N, Ba shares faces with 2 Ba, edges with 10 Y and 3 Ti, and corners with 2 Ba, 4 Y and 2 Ti. Through its 6 N, Y shares edges with 5 Ba, 5 Y and 2 Ti, and corners with 2 Ba, 3 Y (Y–N–Y 160 to 180°) and 1 Ti. Through its 4 N, Ti shares edges with 3 Ba and 4 Y, and corners with 2 Ba, 2 Y and 2 Ti (Ti–N–Ti 123°).", "No moments survive from a start with parallel spins.", "The band gap is indirect, from Γ to the zone-boundary point k = (0.5, 0.5, 0). The least direct gap lies at the zone-boundary point k = (0, 1, 0). Here k is in the reciprocal axes of the conventional cell."]}, "run_times": {"relaxation_and_ground_state": ["The learned potential PET-MAD, first guess at the structure, which DFT may not use (16 atoms): 16 s on 4 vCPUs (AMD EPYC).", "r²SCAN single point, 2 runs (16 atoms): 18 s (48 k-points, spin-polarised) and 18 s (180 k-points) on 4 vCPUs (AMD EPYC).", "r²SCAN relaxation (16 atoms, 48 k-points, 5 steps): 14 s on 4 vCPUs (AMD EPYC).", "r²SCAN single point with band energies (16 atoms, 48 k-points, bands at 51 k-points): 9 s on 16 vCPUs (AMD EPYC).", "r²SCAN single point with band energies (16 atoms, 48 k-points, bands at 13 k-points): 18 s on 4 vCPUs (AMD EPYC).", "Together these used 8.0 vCPU-minutes."]}}